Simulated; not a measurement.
{"formula": "Ni2IrPdAl4", "space_group": "R-3m", "property": "Bader charges", "method": {"name": "r²SCAN, with Bader's analysis of the density", "program": "our DFT code", "known_error": "In our tests on over 100 crystals, our DFT code's and VASP's mean charges of an element differed by 0.01 e in the median, and by about 0.3 e at most, in perchlorates, where our DFT code's match a calculation with all the electrons."}, "notes": ["Sites are numbered by element in the order of the structure's list, and are given only where an element's atoms differ by 0.05 e or more.", "A Bader charge is not an oxidation state: in a salt it's usually smaller, and in an alloy it also counts how the atoms share the space.", "Our own script averages the atoms' charges, and gives any maximum of the density on a bond between two like atoms of a non-metal or metalloid to those atoms.", "Electrons between the atoms, as in an electride, count as an atom's unless the density has a maximum there.", "The values leave out spin–orbit coupling."], "structure": {"cell": {"a": 4.176, "c": 20.508}, "sites": [["Ni", "6c", 0, 0, 0.2528], ["Ir", "3a", 0, 0, 0], ["Pd", "3b", 0, 0, 0.5], ["Al", "6c", 0, 0, 0.1245], ["Al", "6c", 0, 0, 0.3745]], "relaxed_in": "r²SCAN", "starting_structure": "a calculated one from the Alexandria database"}, "values": {"mean_charges_e": {"Ni": -1.05, "Ir": -3.54, "Pd": -2.38, "Al": 2.0}, "charges_of_unlike_sites_e": {"Al1": 1.91, "Al2": 2.1}, "mean_basin_volumes_Å3": {"Ni": 15.4, "Ir": 27.5, "Pd": 23.1, "Al": 5.5}}, "ground_state": {"method": "r²SCAN", "program": "our DFT code", "energy_above_hull_meV_per_atom": 37, "magnetic_order": "none"}, "run_times": {"this_property": ["Our DFT code, r²SCAN single point with Bader charges (8 atoms, 864 k-points): 17 s on 4 vCPUs (AMD EPYC)."]}}